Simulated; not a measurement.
{"formula": "Sr2IrAu3Ge4", "space_group": "P-4m2", "property": "Mössbauer parameters", "of": {"nucleus": "197Au"}, "method": {"name": "r²SCAN", "program": "dft", "known_error": "Those of linear gold(I) were 11 to 38% too small, and those of square-planar gold(III) up to 1.9 mm/s off, most of all where the measured one is near zero."}, "notes": ["Spin–orbit coupling is left out, which can move the gradients at and beside Ir and Au. In our tests it moved some heavy elements' by next to nothing, and Bi's in Bi₂Se₃ by over half.", "The line was fitted to shifts from −1.47 to +2.45 mm/s, so one outside that range may be further off."], "caution": "Some of these results are doubtful; see the notes after them.", "structure": {"cell": {"a": 4.428, "c": 10.612}, "sites": [["Sr", "2g", 0, 0.5, 0.2475], ["Ir", "1a", 0, 0, 0], ["Au", "1b", 0.5, 0.5, 0], ["Au", "2g", 0, 0.5, 0.6373], ["Ge", "1c", 0.5, 0.5, 0.5], ["Ge", "1d", 0, 0, 0.5], ["Ge", "2g", 0, 0.5, 0.8803]], "relaxed_in": "r²SCAN", "starting_structure": "a calculated one from the Alexandria database"}, "values": {"sites": {"Au1": {"isomer_shift_mm_per_s": null, "quadrupole_splitting_mm_per_s": 1.08, "Vzz_1e21_V_per_m2": 10.1, "asymmetry": 0, "Vzz_axis": "along c"}, "Au2": {"isomer_shift_mm_per_s": null, "quadrupole_splitting_mm_per_s": -0.41, "Vzz_1e21_V_per_m2": -3.71, "asymmetry": 0.55, "Vzz_axis": "along c (towards a neighbouring Ge)"}}}, "ground_state": {"method": "r²SCAN", "program": "dft", "energy_above_hull_meV_per_atom": 73, "magnetic_order": "none"}, "notes_on_the_results": {"notes": ["The parameters are for atoms at rest. Velocities are for the γ ray of 77.3 keV. The splitting has the sign of eQVzz, for the ground level's tabulated quadrupole moment Q of +547 mb (Stone, IAEA, INDC(NDS)-0833, 2021). A site's number counts its element's sites in the structure's order.", "At Au1 the isomer shift comes out as +2.29 mm/s.", "At Au2 the isomer shift comes out as +3.61 mm/s.", "At Au2, a coarser mesh of k-points changes the quadrupole splitting by 0.04 mm/s.", "By Löwdin's projections in the DFT code, Au1's d orbitals hold 9.56 electrons, and dxy + dx²−y² − (dxz + dyz)/2 − dz² is −0.01, with z along the axis of Vzz; Au2's d orbitals hold 9.55 electrons, and dxy + dx²−y² − (dxz + dyz)/2 − dz² is 0.00, with z along the axis of Vzz. These counts move charge from anions to cations, so they compare only between sites with like neighbours, and to about 0.03 electron. A positive imbalance makes Vzz more positive, but uneven p orbitals, which aren't counted, often outweigh it.", "The isomer shift is against a source in Pt, from the density at the nucleus by a straight line that is fitted to the measured shifts of 12 sites. It misses those by nearly a fifth of their range, so the shift isn't given as a value."]}, "run_times": {"this_property": ["r²SCAN single point with electric field gradients (10 atoms, 1,960 k-points): 3.6 min on 4 vCPUs (Intel Xeon).", "r²SCAN single point with electric field gradients on a coarser k-mesh as a check (10 atoms, 968 k-points): 99 s on 4 vCPUs (Intel Xeon).", "r²SCAN single point (10 atoms, 512 k-points): 32 s on 4 vCPUs (AMD EPYC).", "Together these used 23 vCPU-minutes."]}}